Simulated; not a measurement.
{"material": "amorphous Si₅₈H₂₂C₂₀ at 1.937 g/cm³", "family": "covalent amorphous films", "design": {"base": "Si", "second": "H", "second_percent": 22, "third": "C", "third_percent": 20, "fourth": null, "fourth_percent": 0, "packing": 84}, "nominal_atomic_percent": {"C": 20.0, "H": 22.0, "Si": 58.0}, "method": "One cell of this glass, which learned potentials quenched from the melt and DFT then relaxed. One cell's values scatter about the glass's. Springs hindered gas molecules from forming while it was hot, and where there is Si they also hinder any O from bonding to C or H. The density is an input. So fast a quench leaves far more dangling bonds than a real film has, and the composition may really crystallise or unmix. VASP then calculated the cells in r²SCAN+rVV10 at one k-point, without spin. A cell counts as relaxed if no force is over 0.15 eV/Å. A learned potential proposes how the ions follow a strain or a field, and directions in which it slides are pinned. That can leave one cell's modulus a fifth too high. The moduli are Voigt's averages, an upper bound. Neighbours are counted within 0.4 Å of the sum of their covalent radii but not across four-membered rings, and their means are over the atoms other than hydrogen. The mean bond length averages each kind of bond's median, and leaves out bonds to hydrogen. The formation energy is from the elements' crystals and molecules, whose runs had their own cutoff and k-meshes, with no correction. The electrons' responses are plain r²SCAN's. The spectrum is of independent electrons on a finer mesh, with the empty bands raised by HSE06's shift. The index is at 633 nm, from ε∞ in a finite field, with that spectrum's dispersion. A defect's absorption can pull a cell's index below √ε∞.", "check_against_measurements": {"summary": "Against measurements on deposited films, at their measured densities, this method's mean error, and its root-mean-square error in a change, were: Young's modulus 15% high and 31% (9 cases, and 4 with no value); index 31% high and 76% (10 cases, and 7 with no value); dielectric constant κ 4% low and 23% (13 cases, and 1 with no value). Over amorphous materials of all sorts, they were 1% high and 2% for 50 bond lengths, and 1% high and 13% for 53 coordination numbers. The index did no better than predicting no change. No formation energy or thermal conductivity was compared.", "properties": {"Young's modulus": {"bar": "missed, with an error in a change of 31%, against a bar of 22% and 143% for predicting no change", "least_change_taken_as_resolved": "37%"}, "dielectric constant κ": {"bar": "missed, with an error in a change of 23%, against a bar of 15% and 40% for predicting no change", "least_change_taken_as_resolved": "27%"}, "mean bond length": {"bar": "missed, with an error in a change of 2.7% among films, against a bar of 2% and 22% for predicting no change", "least_change_taken_as_resolved": "4%"}, "mean coordination number": {"bar": "missed, with an error in a change of 13% (15% among films), against a bar of 10% and 69% for predicting no change", "least_change_taken_as_resolved": "17%"}}, "failed": {"refractive index": "an error in a change of 76%, against a bar of 3.5% and 18% for predicting no change"}}, "doubts": ["Its gap in r²SCAN is under 0.25 eV on the spectrum's finer mesh, and defect levels often inflate such a cell's ε∞, which here is 8.0."], "atoms_in_the_cell": {"C": 24, "H": 26, "Si": 69}, "density_g_per_cm3": 1.937, "youngs_modulus_gpa": 81.313, "mean_coordination": 3.935, "mean_bond_length_angstrom": 2.13, "formation_energy_ev_per_atom": 0.2, "pressure_gpa": -3.184, "static_dielectric_constant": 10.155, "refractive_index": 2.934, "bulk_modulus_gpa": 39.233, "shear_modulus_gpa": 35.214, "electronic_dielectric_constant": 8.003, "hse06_gap_between_levels_at_gamma_ev": 0.632, "failures": [], "structure_from_the_learned_potential": {"cubic_cell_side_angstrom": 12.452, "positions_angstrom": {"C": [[6.684, 8.144, 0.814], [9.135, 4.03, 2.338], [6.834, 3.405, 0.423], [11.054, 5.261, 4.635], [8.069, 5.686, 12.256], [3.243, 3.33, 6.02], [3.858, 4.728, 3.219], [9.183, 7.062, 2.701], [6.267, 2.73, 3.126], [1.116, 3.577, 3.626], [0.69, 5.092, 6.415], [4.819, 5.709, 0.263], [3.893, 2.637, 0.992], [5.657, 6.299, 8.042], [3.004, 4.884, 8.827], [3.42, 6.3, 5.956], [1.452, 6.448, 3.494], [3.612, 1.601, 3.77], [5.835, 3.921, 10.114], [11.695, 5.509, 1.598], [5.981, 4.531, 5.469], [6.605, 5.671, 2.58], [1.935, 4.959, 0.733], [4.409, 7.809, 3.066]], "H": [[11.54, 0.521, 5.611], [9.788, 10.849, 10.176], [6.016, 0.851, 1.11], [5.101, 12.434, 6.376], [0.044, 2.408, 9.216], [9.05, 12.335, 3.468], [12.413, 11.117, 6.56], [7.423, 1.976, 8.847], [9.706, 10.351, 6.176], [6.001, 0.208, 4.26], [5.562, 2.666, 7.494], [9.842, 11.475, 1.532], [0.951, 8.813, 9.141], [1.582, 11.269, 1.119], [10.748, 1.779, 7.692], [5.841, 7.111, 5.444], [1.085, 2.074, 7.163], [10.296, 2.021, 10.028], [2.409, 11.653, 10.724], [2.205, 1.153, 9.51], [7.476, 4.198, 7.89], [10.18, 8.718, 9.16], [7.707, 5.813, 9.617], [6.202, 10.836, 1.452], [3.828, 8.868, 6.977], [5.136, 9.957, 11.916]], "Si": [[9.551, 1.28, 3.297], [10.166, 8.586, 12.41], [5.159, 0.296, 9.99], [8.247, 2.637, 11.892], [0.941, 5.036, 2.349], [8.097, 3.024, 3.597], [2.388, 0.513, 4.722], [6.072, 8.531, 3.85], [5.237, 6.019, 6.249], [4.032, 6.481, 9.03], [8.793, 9.391, 5.479], [5.121, 3.001, 6.115], [6.71, 2.148, 10.145], [4.066, 6.95, 11.443], [9.862, 8.717, 3.474], [3.648, 4.511, 1.279], [1.431, 5.198, 9.881], [12.446, 5.868, 8.076], [2.467, 1.751, 6.7], [6.247, 4.786, 11.821], [11.409, 1.627, 4.618], [2.825, 10.625, 5.096], [7.671, 6.712, 3.754], [3.282, 6.39, 3.988], [6.802, 7.793, 7.748], [5.516, 6.878, 1.653], [11.346, 4.183, 0.246], [8.645, 7.253, 6.385], [7.077, 9.139, 9.709], [5.397, 1.566, 4.28], [3.06, 2.309, 11.769], [7.722, 4.7, 1.398], [1.731, 6.466, 11.976], [5.776, 8.637, 11.67], [5.645, 4.445, 3.587], [3.019, 7.651, 7.258], [2.977, 1.291, 2.069], [5.92, 10.958, 8.735], [10.266, 5.476, 2.878], [7.847, 4.658, 5.27], [9.402, 4.697, 11.271], [12.027, 8.648, 4.449], [3.482, 1.438, 8.778], [9.398, 10.058, 1.636], [9.868, 2.598, 1.289], [6.715, 5.019, 8.863], [9.444, 9.402, 10.259], [2.548, 4.841, 6.831], [0.845, 1.699, 3.243], [8.396, 7.286, 0.706], [12.29, 3.869, 5.064], [3.156, 9.339, 2.905], [1.145, 3.795, 11.851], [3.057, 11.448, 1.336], [3.422, 12.359, 11.56], [10.389, 4.86, 8.654], [12.179, 7.244, 0.776], [9.853, 5.282, 6.274], [1.025, 8.128, 2.686], [5.745, 2.297, 1.367], [6.472, 9.453, 5.953], [4.853, 10.984, 6.646], [0.803, 8.186, 7.784], [0.162, 6.387, 4.966], [3.979, 3.518, 9.766], [0.687, 9.898, 6.092], [6.998, 9.657, 1.911], [11.063, 2.603, 8.889], [2.926, 3.362, 4.149]]}}, "structure_relaxed_by_dft": {"cubic_cell_side_angstrom": 12.452, "positions_angstrom": {"C": [[6.685, 8.155, 0.82], [9.124, 4.036, 2.36], [6.825, 3.408, 0.444], [11.034, 5.261, 4.653], [8.053, 5.688, 12.272], [3.228, 3.327, 6.036], [3.856, 4.738, 3.246], [9.175, 7.087, 2.684], [6.254, 2.748, 3.136], [1.102, 3.568, 3.635], [0.67, 5.092, 6.431], [4.816, 5.716, 0.276], [3.888, 2.639, 1.012], [5.636, 6.326, 8.049], [3.005, 4.88, 8.836], [3.394, 6.308, 5.975], [1.441, 6.457, 3.505], [3.61, 1.607, 3.789], [5.854, 3.951, 10.117], [11.688, 5.518, 1.612], [5.968, 4.52, 5.504], [6.61, 5.691, 2.625], [1.93, 4.967, 0.746], [4.389, 7.816, 3.049]], "H": [[11.45, 0.509, 5.651], [9.951, 10.653, 9.951], [6.007, 0.842, 1.156], [5.143, 12.452, 6.282], [0.04, 2.427, 9.196], [9.125, 12.324, 3.417], [12.404, 11.145, 6.587], [7.459, 2.024, 8.854], [9.722, 10.061, 6.31], [6.024, 0.224, 4.242], [5.529, 2.658, 7.516], [9.85, 11.469, 1.48], [0.916, 8.815, 9.144], [1.57, 11.27, 1.067], [10.724, 1.797, 7.665], [5.829, 7.077, 5.439], [1.096, 2.043, 7.218], [10.295, 1.994, 10.015], [2.489, 11.643, 10.719], [2.262, 1.13, 9.536], [7.502, 4.271, 7.872], [10.158, 8.399, 9.169], [7.722, 5.885, 9.603], [6.258, 10.909, 1.376], [3.77, 8.9, 6.999], [5.193, 9.972, 11.863]], "Si": [[9.566, 1.291, 3.297], [10.173, 8.561, 12.381], [5.225, 0.277, 10.019], [8.249, 2.65, 11.899], [0.94, 5.038, 2.366], [8.078, 3.008, 3.594], [2.38, 0.504, 4.742], [6.034, 8.643, 3.803], [5.206, 6.019, 6.264], [4.004, 6.493, 9.051], [8.753, 9.346, 5.423], [5.092, 2.982, 6.135], [6.73, 2.173, 10.15], [4.049, 6.989, 11.458], [9.873, 8.744, 3.441], [3.639, 4.516, 1.292], [1.427, 5.225, 9.905], [12.45, 5.884, 8.103], [2.473, 1.729, 6.726], [6.237, 4.792, 11.842], [11.422, 1.607, 4.645], [2.826, 10.621, 5.121], [7.628, 6.845, 3.715], [3.269, 6.402, 4.0], [6.761, 7.836, 7.694], [5.507, 6.889, 1.66], [11.355, 4.19, 0.239], [8.463, 7.114, 6.157], [7.095, 9.142, 9.673], [5.391, 1.568, 4.29], [3.091, 2.321, 11.76], [7.709, 4.708, 1.42], [1.709, 6.484, 11.977], [5.804, 8.628, 11.643], [5.639, 4.454, 3.607], [2.995, 7.664, 7.281], [2.975, 1.294, 2.087], [6.188, 11.099, 8.654], [10.249, 5.495, 2.879], [7.828, 4.45, 5.429], [9.386, 4.705, 11.29], [12.021, 8.666, 4.46], [3.539, 1.413, 8.793], [9.399, 10.06, 1.589], [9.871, 2.611, 1.287], [6.718, 5.068, 8.872], [9.476, 9.259, 10.185], [2.539, 4.834, 6.86], [0.85, 1.675, 3.28], [8.397, 7.3, 0.71], [12.283, 3.864, 5.072], [3.133, 9.372, 2.886], [1.153, 3.793, 11.852], [3.038, 11.467, 1.324], [3.472, 12.365, 11.577], [10.395, 4.862, 8.684], [12.189, 7.259, 0.785], [9.837, 5.269, 6.294], [1.012, 8.147, 2.689], [5.734, 2.294, 1.382], [6.443, 9.515, 5.922], [4.887, 11.037, 6.686], [0.776, 8.197, 7.785], [0.147, 6.394, 4.97], [3.989, 3.5, 9.755], [0.664, 9.924, 6.1], [6.994, 9.707, 1.871], [11.051, 2.595, 8.876], [2.915, 3.37, 4.167]]}}, "run_times": ["melt and quenches on learned NEPs in LAMMPS, and an anneal on PET-MAD-S 1.6, 6 runs (117 to 119 atoms): 4,196 to 8,989 s each on 4 vCPUs (AMD EPYC).", "r²SCAN+rVV10 relaxation in VASP, 6 runs (117 to 119 atoms): 491 to 2,483 s each on 16 vCPUs (AMD EPYC, Intel Xeon).", "r²SCAN response to a field in VASP, 4 runs (117 to 119 atoms): 1,793 to 1,893 s each on 16 vCPUs (AMD EPYC).", "r²SCAN+rVV10 force constants in VASP, 4 runs (117 to 119 atoms): 738 to 928 s each on 16 vCPUs (AMD EPYC, Intel Xeon).", "r²SCAN+rVV10 elastic constants in VASP, 6 runs (117 to 119 atoms): 904 to 1,941 s each on 16 vCPUs (AMD EPYC, Intel Xeon).", "HSE06 levels in VASP, 4 runs (117 to 119 atoms): 106 to 222 s each on 16 vCPUs (AMD EPYC, Intel Xeon).", "r²SCAN optical spectrum in VASP, 4 runs (117 to 119 atoms): 557 to 916 s each on 16 vCPUs (AMD EPYC)."]}